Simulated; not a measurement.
{"material": "amorphous Si₆₂B₁₇Y₁₁Al₁₀ oxynitride with 20% N", "nominal_atomic_percent": {"Al": 3.78, "B": 6.43, "N": 12.44, "O": 49.76, "Si": 23.44, "Y": 4.16}, "how_its_cells_were_made": "The learned potential PET-MAD-S 1.6 cooled 6 melts of about 100 atoms (starting temperature 4000 to 4300 K) at 110 to 120 K/ps, with its pressure corrected to DFT's, to 45% of their starting temperature, and then to 300 K in a few ps. VASP, in r²SCAN+rVV10 without spin, then relaxed each glass's atoms and volume at 0 K. Springs kept the hot anions from pairing. So fast a quench leaves more disorder than a real glass has, and the composition may really crystallise or unmix.", "caution": "Some of these results are doubtful; see the notes after them.", "cell": "Number 6 of 6. One cell's values scatter about the glass's.", "atoms_in_the_cell": {"Al": 4, "B": 7, "N": 13, "O": 51, "Si": 24, "Y": 4}, "structure": {"method": "A learned potential's quench, last relaxed in r²SCAN+rVV10 by our DFT code.", "cubic_cell_side_angstrom": 10.942, "positions_angstrom": {"Al": [[7.98, 10.87, 10.2], [8.79, 7.99, 8.84], [4.23, 3.07, 7.69], [9.84, 2.11, 8.27]], "B": [[2.52, 0.84, 7.63], [0.55, 8.54, 4.97], [10.11, 9.28, 7.04], [6.61, 9.87, 8.56], [3.46, 9.51, 0.94], [7.99, 6.59, 2.45], [8.65, 4.39, 6.07]], "N": [[2.64, 6.46, 9.58], [7.92, 5.12, 2.55], [8.72, 3.54, 4.86], [2.01, 9.64, 1.19], [7.5, 9.22, 9.34], [9.64, 5.43, 6.32], [5.28, 8.19, 5.79], [10.68, 8.39, 1.53], [1.98, 0.59, 6.35], [2.39, 0.84, 3.02], [3.09, 6.4, 6.86], [0.18, 9.51, 5.99], [5.97, 10.87, 7.99]], "O": [[8.8, 9.85, 2.64], [9.95, 3.49, 2.34], [4.48, 10.59, 4.34], [6.89, 0.4, 3.23], [10.27, 5.51, 3.81], [7.79, 7.3, 3.54], [8.66, 6.16, 8.75], [7.43, 1.46, 6.22], [4.93, 1.53, 2.27], [2.84, 9.09, 5.9], [3.36, 5.62, 4.25], [3.52, 4.72, 0.47], [2.26, 10.57, 8.39], [1.94, 3.62, 9.64], [9.22, 0.88, 4.32], [3.83, 8.76, 10.82], [3.2, 1.81, 8.22], [5.99, 6.26, 7.29], [4.3, 4.38, 8.91], [6.12, 4.55, 0.52], [10.05, 7.89, 10.07], [5.92, 2.64, 8.06], [9.55, 10.47, 0.06], [10.02, 1.85, 6.53], [9.21, 8.22, 7.09], [4.47, 8.09, 8.41], [8.57, 3.97, 0.15], [7.23, 2.64, 2.02], [3.74, 8.24, 3.63], [5.18, 6.58, 10.48], [0.56, 7.22, 5.21], [4.32, 10.15, 1.73], [1.47, 8.41, 8.01], [9.97, 3.83, 8.61], [7.8, 4.09, 7.04], [8.22, 1.31, 8.82], [2.07, 7.02, 2.27], [1.81, 1.13, 0.18], [10.53, 5.67, 0.67], [0.04, 0.19, 2.06], [0.27, 1.45, 9.17], [3.73, 3.82, 6.2], [0.48, 5.99, 8.11], [6.93, 0.56, 0.5], [0.98, 9.08, 3.76], [4.71, 6.3, 2.16], [0.12, 3.04, 0.27], [8.36, 7.11, 1.17], [1.29, 4.77, 5.57], [10.17, 10.04, 8.16], [7.9, 9.7, 5.15]], "Si": [[3.47, 6.75, 3.13], [4.01, 0.35, 2.94], [1.88, 6.83, 8.06], [9.89, 7.19, 0.6], [1.28, 8.44, 2.23], [9.92, 5.33, 8.03], [7.43, 4.06, 1.33], [9.17, 4.37, 3.45], [1.62, 0.36, 1.63], [8.14, 10.6, 3.9], [10.07, 4.11, 0.82], [0.01, 5.71, 5.26], [8.77, 1.96, 5.5], [9.93, 9.96, 1.56], [6.49, 1.21, 1.9], [4.68, 7.22, 7.02], [3.04, 4.78, 9.86], [2.9, 5.11, 5.74], [4.0, 7.52, 9.83], [6.84, 1.32, 7.74], [4.17, 9.11, 4.96], [1.79, 9.83, 6.89], [1.13, 2.34, 10.21], [4.87, 5.54, 0.77]], "Y": [[0.62, 9.91, 9.74], [0.71, 0.62, 4.67], [7.45, 7.69, 5.59], [6.68, 4.81, 8.7]]}}, "density": {"method": "The volume that VASP's r²SCAN+rVV10 gave after the learned potential's quench.", "known_error": "It was 4% from the measured density (root mean square) in 45 oxide glasses and dense films.", "g_per_cm3": 2.8}, "thermal_conductivity": {"method": "Calculated by the harmonic theory of Allen and Feldman, in r²SCAN+rVV10 without spin, by our plane-wave PAW DFT code. That relaxed the cell's atoms again at its volume, to 0.003 eV/Å, and found its force constants by perturbation theory, at 500 eV and Γ. They were interpolated to 4×4×4 wavevectors, with the long-ranged forces of the Born charges. A mode's diffusivity sums its couplings to the others by the heat flux, and we gave that sum's delta function a Gaussian's standard deviation of 1.5 meV, which is four spacings of the lower half of the modes. The modes have Bose–Einstein statistics, and the structure is frozen at every temperature. Anharmonicity, the long free paths of sound waves, any electrons' heat and a film's interfaces are left out.", "known_error": "It usually reads low, and it failed its check on films. For about 55 bulk oxide glasses at room temperature, it gave a median 0.8 of the measured value, and 0.65 to 1.1 for eight in ten. About a quarter of those were measured as diffusivities, which we multiplied by our own heat capacities. For 19 oxide and nitride films the median was 0.8 too, but that range was 0.5 to 1.6, and it predicted the changes between one laboratory's films no better than assuming none. In–Zn and In–Ga–Zn oxides read 0.45 to 0.75, and no oxide of Hf or Zr could be checked. Other temperatures are nearly unchecked, and the cold values can be much lower still, as Si₃N₄'s was at 100 K.", "at_300_k_w_per_m_k": 0.841, "along_x_y_and_z_at_300_k_w_per_m_k": [0.718, 0.863, 0.942], "by_temperature_w_per_m_k": {"100 K": 0.391, "150 K": 0.562, "200 K": 0.684, "250 K": 0.774, "300 K": 0.841, "400 K": 0.932, "500 K": 0.989, "600 K": 1.03}}, "dielectric_response": {"method": "Perturbation theory in r²SCAN+rVV10 by our DFT code, on a shifted 2×2×2 mesh, with the ions' part from the harmonic modes at Γ. One soft mode can dominate that part in a cell.", "known_error": "These weren't themselves checked against measurements. In 356 oxide cells both constants were a median 2% above those of a method in VASP, whose static constant erred by about 25% against measured oxides. That one was 1.6 to 1.8 times too high for five of nine films with much La or Zr, and only 0.4 to 0.6 of the four highest measured constants, those of Nb₂O₅, SrTa₂O₆, LaLuO₃ and a bismuth borate.", "electronic_dielectric_constant": 2.74, "static_dielectric_constant": 6.49, "mean_born_charges_e": {"Al": 2.79, "B": 2.04, "N": -2.02, "O": -1.79, "Si": 3.23, "Y": 3.61}}, "notes_on_the_results": {"caution": ["In this cell, as last relaxed in r²SCAN+rVV10 by our DFT code, boron has only two neighbours within 2 Å at 1 of 7 sites. The learned potential's fast quench often leaves such atoms, which a real glass needn't have. In r²SCAN+rVV10, cells with them typically have a harmonic mode at 1,800 to 2,100 cm⁻¹, which cells without them lack."]}, "run_times": ["r²SCAN+rVV10 relaxation, perturbation theory with a field and Allen–Feldman sums in our DFT code (103 atoms): 396 s on 16 vCPUs (AMD EPYC)."]}